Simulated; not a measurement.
{"step": "Co(acac)2* → Co(CH3C(O)CHC(CH2)O)(acac)* + H*", "covered_by": "Cl*, 10 in the cell, or 6.4 a nm²", "abbreviations": {"acac": "acetylacetonate, C5H7O2"}, "face": "CoSi(100)", "about": "Part of a network of reactions for the thermal atomic layer deposition of CoSi on itself. The slab was cut from the crystal at rev-vdW-DF2's lattice (a = 4.419 Å), and is 7.5 Å thick, with its lowest 50% of atoms held and Co and Si outermost. In rev-vdW-DF2 it had the lowest surface energy, by only 1 to 3%, of 29 endings of 6 low-index faces that aren't polar, each in its smallest cell, at chemical potentials midway between those of the film's equilibria with its two neighbouring solids. In rev-vdW-DF2's tests of this slab with Cl, CO and an adatom, a finer k-mesh than the energies' moved an energy of adsorption by up to 0.008 eV (0.5%), a wider cell (where the site was the same) by 0.005 eV (0.3%), and more held layers by 0.01 eV (0.7%), where the percentages are of those energies' mean size. The clean slab has no moment in rev-vdW-DF2, but r²SCAN+rVV10 has a magnetic state that is 20 meV an atom lower, which isn't used.", "method": "Plane-wave PAW DFT in our DFT code. rev-vdW-DF2 made the structures and vibrations, from starts that learned potentials proposed, and r²SCAN+rVV10, optB88-vdW and RPBE are single points on those structures. optB88-vdW is close kin to rev-vdW-DF2, so their agreement shows little. RPBE has no dispersion, so it binds large fragments too weakly, to the slab and to each other. A star marks what is adsorbed. Energies are electronic, with no zero-point energy unless they say so. PET-MAD ran with D3 dispersion. The slab is Co64Si64, with its lowest 64 atoms held, in a cell of 1.56 nm² by 27.5 Å, with a dipole correction. Its k-mesh is 2×2 shifted for structures and 2×2 shifted for energies, which are extrapolated from a Gaussian smearing of 0.2 eV. Each energy had a search for lower electronic states. rev-vdW-DF2's also tested for a magnet, and the other methods have spin only where it found one. In a bond or a structure the slab's atoms are marked (s) and the layer's (l), and z is from the slab's highest atom under the layer alone. Atoms count as bonded within 1.22 times the sum of their covalent radii plus 0.1 Å, and hollows of different stacking aren't told apart. Wavenumbers are with the slab held still, so by the reduced mass the stretch of a bond to one of its atoms is too low, by up to about half where that atom is much the lighter. The layer is held still too, so the stretch of a heavy atom's bond to one of its light atoms can be several times too low. The layer's copies are spectators, and whatever the equation names is added to them. Every structure has that same count, which stay whole on the slab but are arranged anew, and its energy is taken against the layer alone, as its own search arranged it, which needn't be the lowest way. What is added can squeeze the spectators into the rest of a small cell, which can cost more than on a wide face at this coverage. Only a metal atom that is added, bare or in a complex, may bond to spectators, and not if one of its ligands is their like. Any other bond to one counts as another species, and so as another step. Whether such a layer would form, or last at a process's temperature, isn't tested here. Each reactant and product is at its lowest found, in a cell of its own with the whole layer. But Co(acac)2* was sought by landing the free molecule, so a lower form may lie behind a barrier. A path may pass through such a form, and the values still count from the given one.", "the_layer_alone_in_rev-vdW-DF2": {"copies_by_their_bonds": {"Cl to 1 Co and 1 Si": 6, "Cl to 1 Co": 2, "Cl to 1 Si": 2}}, "search": "The learned potential PET-MAD began 18 scans and 40 guesses with the bonds half made, tried tops in 112 further arrangements of the spectators, and refined the lowest. DFT tried 1 of its lowest paths, and a lower one may exist. Moves between sites, of the spectators too, are taken to be faster than the step.", "known_errors": ["Against 15 barriers of small molecules on Ru, Rh, Ir and NiAl, derived from measurements (three are those of functionals that match molecular beams, one of them RPBE), the mean absolute error was 0.41 eV (46% of the mean size) in rev-vdW-DF2, 0.50 (55%) in r²SCAN+rVV10, 0.35 (39%) in optB88-vdW and 0.16 (18%) in RPBE. On average rev-vdW-DF2 put the 7 from the gas 0.56 eV (77%) too low, the 5 splittings on the surface 0.29 eV (31%) too low and the 3 recombinations 0.28 eV (22%) too high. In rev-vdW-DF2, 29 differences between them of over 0.2 eV (0.87 on average) were 58% off, and 86% had the right sign. So rev-vdW-DF2 missed our pass mark (0.2 eV and 25%, with differences under 50% off and 85% right in sign). RPBE met it. Trends between faces are barely tested. No measured case had a halogen, a precursor or a large ligand, or was on Mo or a silicide.", "In all 26 whole reactions that were checked against tabulated enthalpies (of metal halides, carbonyls and RuO₄), all four methods put the way from the gaseous precursor to the film too far uphill, by a mean 1.6 to 1.9 eV a molecule (47% to 57% of the mean size). Their spread doesn't show this error, and how it's shared among the steps is unknown.", "That check is of clean faces. Among spectators only two values were checked, water's binding among O on Ru and CO's barrier to burning among O on Rh (with 0.44 of a layer, against the measured 0.5), and the mean absolute error was 0.18 eV (20% of the mean size) in rev-vdW-DF2, 0.33 (37%) in r²SCAN+rVV10, 0.18 (21%) in optB88-vdW and 0.27 (30%) in RPBE. These are too few for a pass.", "A lower arrangement may exist. A fragment that is no step's reactant has seldom had such a start.", "Of 161 random states and tops on covered faces, a search twice as long from another seed found one lower by over 0.1 eV for 29 (18%), by 1.12 eV at most, and only a higher one for 25. It found one for 1 of the 2 that had none.", "In 14 random cases with no spin in the narrower cells, VASP's r²SCAN+rVV10 gave the saddles' heights over their two ends within 0.008 eV of this program's on average (1.0% of their mean size), and 0.04 eV at worst."], "outcome": "The top is a saddle that was converged on DFT's forces, with a negative curvature along its mode. DFT relaxations from its two sides gave the structures before and after it. Those could stop at 0.05 eV/Å, so either may be a shelf and no true minimum.", "top_above_the_reactants_eV": {"covered": {"rev-vdW-DF2": 1.53, "optB88-vdW": 1.69, "RPBE": 2.69}, "clean": {"rev-vdW-DF2": 0.61, "r²SCAN+rVV10": 0.55, "optB88-vdW": 0.72, "RPBE": 0.86}}, "top_above_the_free_molecule_eV": {"covered": {"rev-vdW-DF2": 0.2, "optB88-vdW": 0.03, "RPBE": 2.84, "range": "2.81 eV, 275% of their mean size (0.17 eV without RPBE)", "signs": "too near zero to tell"}, "clean": {"rev-vdW-DF2": -2.29, "optB88-vdW": -2.31, "RPBE": 0.64}}, "rise_of_the_top_from_the_clean_face_eV": {"rev-vdW-DF2": 2.49, "r²SCAN+rVV10": 2.46, "optB88-vdW": 2.34, "RPBE": 2.2, "range": "0.29 eV, 12% of their mean size (0.15 eV without RPBE)", "signs": "agree"}, "rates": {"about": "By transition-state theory, at kT/h over the highest in free energy of the top and the two sides, with no tunnelling, diffusion or count of equivalent paths. Where two fragments meet, a constant is per site, and is to be multiplied by both coverages. The adsorbate's atoms vibrate harmonically on a rigid slab, with imaginary modes and those under 50 cm⁻¹ raised to that, which understates the entropy of what is loosely bound. They leave out the layer's own vibrations and the entropy of its arrangements. The products apart have no energy here, so no rise to them is counted.", "°C": [200, 300, 400], "forward": {"rev-vdW-DF2_zero_point_change_to_the_top_eV": -0.13, "rev-vdW-DF2_prefactor_over_the_top_at_300_°C_per_s": "2.0e+11", "log10_rate_constant_per_s": {"rev-vdW-DF2": [-3.6, -1.0, 0.9], "r²SCAN+rVV10": [-1.4, 0.8, 2.4], "optB88-vdW": [-5.3, -2.4, -0.3], "RPBE": [-16.0, -11.2, -7.8], "range": [14.6, 12.0, 10.2], "range_without_RPBE": [3.9, 3.2, 2.7]}}, "from_the_gas": {"about": "Of an ideal gas that is trapped at every collision, and then either leaves or takes this step, on 15 sites a nm². It assumes a free way to where the path begins, which may be a ready hole in the layer, so the real chance may be orders of magnitude lower.", "collisions_per_site_and_s_at_10_Pa": [5000.0, 4600.0, 4200.0], "log10_chance_per_collision_if_the_way_in_is_free": {"rev-vdW-DF2": [-8.8, -8.5, -8.2], "optB88-vdW": [-7.0, -7.0, -6.9], "RPBE": [-36.9, -31.7, -27.9], "range": [29.9, 24.7, 21.0], "range_without_RPBE": [1.8, 1.5, 1.3]}}}, "in_rev-vdW-DF2": {"apart": {"Co(acac)2*": "it lies clear of the slab; Co to a spectator's Cl"}, "along_the_path": {"before": {"eV_against_the_top_on_the_structures_mesh": -0.49, "parting_C2–H5_Å": 1.15, "bonded": "C to 1 Co; H to 1 Co; O to 1 Si; Co to a spectator's Cl"}, "top": {"eV_against_the_top_on_the_structures_mesh": 0.0, "parting_C2–H5_Å": 1.66, "bonded": "C to 1 Co; H to 1 Co; O to 1 Si; Co to a spectator's Cl"}, "after": {"eV_against_the_top_on_the_structures_mesh": -0.24, "parting_C2–H5_Å": 2.25, "bonded": "C to 1 Co; H to 2 Co and 1 Si; O to 1 Si; Co to a spectator's Cl"}}, "at_the_top": {"bonds_to_the_slab_Å": {"C2–Co(s)": [2.06], "H5–Co(s)": [1.49], "O7–Si(s)": [1.89]}, "own_bonds_Å": {"C2–C6": 1.47, "Co1–O7": 2.0, "C6–O7": 1.34, "C6–C8": 1.39, "C8–C10": 1.41, "C10–C11": 1.5, "Co1–O15": 1.92, "C10–O15": 1.27, "C16–C20": 1.5, "Co1–O21": 1.87, "C20–O21": 1.29, "C20–C22": 1.4, "C22–C24": 1.4, "C24–C25": 1.5, "Co1–O29": 1.85, "C24–O29": 1.28}, "bader_charge_e": -0.13, "bader_charges_e": {"Co1": 1.21, "C2": -0.15, "C6": 0.58, "O7": -1.25, "C8": -0.01, "C10": 0.79, "C11": 0.02, "O15": -1.05, "C16": 0.02, "C20": 0.72, "O21": -1.06, "C22": -0.03, "C24": 0.73, "C25": 0.02, "O29": -1.04}, "work_function_eV": {"the_layer_alone": 6.02, "with_it": 4.7}, "moment_of_the_cell_μB": 0.64, "wavenumbers_cm-1": "671i 53 59 61 72 81 89 102 110 122 127 146 166 172 184 197 222 251 261 270 287 305 328 343 372 424 430 459 465 496 541 577 583 636 650 654 680 687 756 765 770 904 934 940 943 1000 1002 1007 1008 1014 1017 1042 1166 1177 1220 1251 1268 1333 1345 1345 1349 1372 1381 1404 1410 1418 1426 1426 1438 1460 1508 1516 1542 1992 2918 2939 2948 2953 2988 3008 3010 3016 3048 3053 3057 3107 3117", "to_the_nearest_spectators_Å": ["Co1–Cl(l) 2.23", "H5–Cl(l) 2.62", "H17–Cl(l) 2.97"], "structure_Å": "Co1 0.00 0.00 2.82; C2 -1.12 3.84 1.74; H3 -0.04 4.04 1.61; H4 -1.50 4.66 2.38; H5 -2.19 4.66 0.76; C6 -1.23 2.58 2.47; O7 -0.94 1.44 1.80; C8 -1.50 2.60 3.83; H9 -1.95 3.53 4.19; C10 -1.04 1.70 4.80; C11 -1.43 1.87 6.24; H12 -0.56 1.74 6.90; H13 -1.89 2.85 6.43; H14 -2.17 1.09 6.50; O15 -0.22 0.76 4.57; C16 -3.19 -2.25 4.25; H17 -3.59 -2.79 3.37; H18 -3.83 -1.38 4.41; H19 -3.24 -2.92 5.12; C20 -1.77 -1.81 3.98; O21 -1.63 -0.88 3.10; C22 -0.72 -2.45 4.65; H23 -0.97 -3.25 5.35; C24 0.63 -2.20 4.40; C25 1.70 -3.09 4.95; H26 2.58 -2.50 5.24; H27 1.34 -3.67 5.81; H28 2.01 -3.80 4.17; O29 1.07 -1.25 3.64; Co(s) -1.64 3.72 -0.25; Si(s) -0.70 1.60 -0.07; Cl(l) 1.85 0.93 1.98; Cl(l) -4.43 4.03 1.95; Cl(l) -4.63 -5.14 1.88"}}, "notes": ["Each method takes the free molecule at its own lowest spin, with 1 unpaired electron in rev-vdW-DF2, but 3 in r²SCAN+rVV10. On the surface they all began from rev-vdW-DF2's spin, so one that favours another may bind it too weakly, by up to several tenths of an eV.", "Co(acac)2* is bound differently on the clean face (Co to 1 Co and 1 Si; O to 1 Co; C to 1 Co), so the two faces' values are of unlike states.", "The two faces' tops are bound in unlike ways, so their difference includes a change of path.", "In RPBE the reactant lies above the free molecule at this structure, so barriers and rates from that state mean little there."], "doubts": ["The barrier to getting through the layer from the gas has no estimate here, and may be what limits this step.", "Some of these results are doubtful; see the notes after them."], "notes_on_the_results": {"doubts": ["Co(acac)2* has a moment, but r²SCAN+rVV10 would make the whole slab a magnet. So that method ran without spin, and its energy includes rev-vdW-DF2's change with spin, of -0.30 eV.", "The top has a moment, but r²SCAN+rVV10 would make the whole slab a magnet. So that method ran without spin, and its energy includes rev-vdW-DF2's change with spin, of -0.05 eV."]}, "run_times": ["a search for a fragment's layers with the learned potential PET-MAD (152 atoms): 6,152 s on 16 vCPUs (AMD EPYC).", "anneals by molecular dynamics, and relaxations with a learned potential, and not DFT (138 atoms): 116 s on one shared H100.", "relaxations with a learned potential, and not DFT (138 atoms): 2 s on one shared H100.", "rev-vdW-DF2 relaxation of a slab in our DFT code, 4 runs (138 atoms): 131 to 196 s each on 16 vCPUs (AMD EPYC).", "rev-vdW-DF2 single point on a slab in our DFT code, with a search for lower electronic states, 5 runs (138 to 167 atoms): 77 to 2,501 s each on 16 vCPUs (AMD EPYC).", "a search for a fragment's poses with the learned potential PET-MAD (157 atoms): 4,146 s on 16 vCPUs (AMD EPYC).", "a search for a step's saddles with the learned potential PET-MAD, 2 runs (157 to 167 atoms): 2,493 to 3,398 s each on 16 vCPUs (AMD EPYC).", "a search for a fragment's poses among spectators with the learned potential PET-MAD (167 atoms): 3,465 s on 16 vCPUs (Intel Xeon).", "rev-vdW-DF2 search for a saddle and its ends in our DFT code, with the learned potential PET-MAD choosing the steps (167 atoms): 1,764 s on 16 vCPUs (AMD EPYC).", "r²SCAN+rVV10 single point on a slab in our DFT code, with a search for lower electronic states, 2 runs (138 to 167 atoms): 441 to 654 s each on 16 vCPUs (AMD EPYC, Intel Xeon).", "optB88-vdW single point on a slab in our DFT code, with a search for lower electronic states, 2 runs (138 to 167 atoms): 100 to 1,195 s each on 16 vCPUs (AMD EPYC).", "RPBE single point on a slab in our DFT code, with a search for lower electronic states, 2 runs (138 to 167 atoms): 64 to 1,330 s each on 16 vCPUs (AMD EPYC, Intel Xeon).", "rev-vdW-DF2 force constants of an adsorbate by finite differences in our DFT code, 5 runs (167 atoms): 1,785 to 2,229 s each on 16 vCPUs (AMD EPYC)."]}